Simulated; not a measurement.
{"formula": "Ca4IrO6", "space_group": "R-3c", "property": "electronic permittivity and Born charges", "method": {"name": "HSE06 perturbation theory, with the ions held, on the structure from r²SCAN, in its magnetic order and averaged over that order's domains", "program": "dft", "known_error": "In our tests of HSE06 on 15 magnetic insulators, beside four in which it gave no value or didn't finish, the electronic permittivity was typically 6% from the measured one, and no crystal's mean error was much over 10%, except in two compounds of Eu, whose values were 20 and 51% too high, but no tested crystal had a moment on a 4d or 5d metal."}, "notes": ["HSE06, or a U, can also open a gap in a crystal that is really a metal, and an insulator's response then doesn't apply to it.", "The indices and the reflectance, at normal incidence, hold well below the gap and above the vibrations, and the polarisability is by Clausius and Mossotti's relation. A single permittivity is a mean over directions, and the single index and the reflectance follow from the mean electronic permittivity. The principal indices are listed lowest first, and the birefringence is their spread.", "Tensors have x along a and y in the plane of a and b, and a Born tensor is that of the atom at its site's listed position, with a row for each direction of the field. An element's sites are numbered in the structure's order.", "The structure's stability wasn't tested in HSE06.", "The remaining notes are on the crystal's structure and ground state.", "The ground state's two gaps alone don't show whether spin–orbit coupling has inverted the bands.", "Without a U, r²SCAN can turn an insulating oxide or halide with moments into a metal.", "The magnetic orders were compared without spin–orbit coupling, which is strong on Ir, and can change which is lowest.", "r²SCAN can give a metal moments that are too large, or that the real one lacks, and can choose the wrong order."], "caution": "Some of these results are doubtful; see the notes after them.", "structure": {"cell": {"a": 9.328, "c": 11.144}, "sites": [["Ca", "6a", 0, 0, 0.25], ["Ca", "18e", 0.3615, 0, 0.25], ["Ir", "6b", 0, 0, 0], ["O", "36f", 0.0321, 0.1918, 0.3959]], "relaxed_in": "r²SCAN", "starting_structure": "a measured one from the Crystallography Open Database"}, "values": {"electronic_permittivity": 4.33, "refractive_index": 2.08, "principal_refractive_indices": [2.072, 2.072, 2.098], "birefringence": 0.025, "reflectance_below_the_gap": 0.123, "electronic_polarisability_Å3_per_formula_unit": 17.6, "electronic_permittivity_tensor": [[4.29, 0, 0], [0, 4.29, 0], [0, 0, 4.4]], "born_charges_e": [{"site": "Ca1", "mean": 2.33, "tensor": [[1.61, 0, 0], [0, 1.61, 0], [0, 0, 3.78]]}, {"site": "Ca2", "mean": 2.57, "tensor": [[2.5, 0, 0], [0, 2.85, 0.45], [0, 0.35, 2.34]]}, {"site": "Ir", "mean": 2.98, "tensor": [[3.1, 0, 0], [0, 3.1, 0], [0, 0, 2.75]]}, {"site": "O", "mean": -2.17, "tensor": [[-1.77, 0.43, -0.31], [0.31, -2.48, 0.74], [-0.32, 0.7, -2.26]]}]}, "ground_state": {"method": "r²SCAN", "program": "dft", "energy_above_hull_meV_per_atom": 30, "magnetic_order": "ferromagnetic", "kind_of_order_is_decided_in_this_method": false}, "notes_on_the_results": {"notes": ["The crystal has no gap in r²SCAN, and a separate run found one of 1.31 eV in HSE06. That gap is without spin–orbit coupling, which could narrow or close it.", "Where the gap without exact exchange is narrow or closed, as it is here, HSE06's electronic permittivity can be far off.", "Spin–orbit coupling may invert the bands, and these values, which leave it out, could then be far off.", "The remaining notes are on the crystal's structure and ground state.", "The magnetic order is undecided, since the lowest states are too close to rank with confidence.", "A distortion to a lower symmetry strains the crystal by up to 1.0% and shifts atoms by up to 0.03 Å, which is averaged out in the structure that is given."]}, "run_times": {"this_property": ["HSE06 single point (22 atoms, 32 k-points, spin-polarised): 2.6 min on 16 vCPUs (AMD EPYC).", "HSE06 DFPT permittivity and Born charges with their ground state (22 atoms, 32 k-points, spin-polarised): 27 min on 16 vCPUs (AMD EPYC).", "Together these used 8.0 vCPU-hours."]}}